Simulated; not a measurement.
{"material": "Gd on AlAs(001)", "family": "semiconductors under one contact", "design": {"semiconductor": "AlAs", "face": "(001)", "contact": "Gd"}, "name": "Gd on AlAs(001)", "semiconductor": "AlAs", "semiconductor_face": "(001)", "contact": "Gd", "contact_structure": "hcp", "contact_space_group": "P6_3/mmc", "spin": "none, so any magnetic order is left out", "terminating_element": null, "segregated_element": null, "method": "Periodic cells of alternating semiconductor and contact, each with two interfaces and its own orientation of the contact, which takes the strain. The learned potential PET-MAD chose each cell's endings and arrangement. Our DFT code then relaxed all but the semiconductor's middle in r²SCAN (PAW, 480 eV). A barrier joins r²SCAN's Fermi level to the bulk's HSE06 band edges through the electrostatic potential in that middle, with spin–orbit coupling in the valence edge. It and the interface energy are means of the cell's two interfaces. The interface energy is against the bulk semiconductor and the strained contact, whose strain energy is the learned potential's, at the chemical potentials given, which are in the middle of any range that is left free, and against the pure element for any added atoms. That with no reservoir has each cell at the potentials that favour it least, of those that the two crystals allow. A relaxation has settled once its forces are under 0.12 eV/Å and the next step promises under 0.03 eV, or once they are under 0.35 eV/Å and two steps have gained under 0.03 eV.", "check_against_measurements": {"summary": "The calculated electron barriers were compared with 84 published values, for cleanly laid metals and a few silicides on 16 semiconductors, and their difference between two semiconductors under one contact was 0.42 eV off (root mean square), or 0.38 eV without two partly finished cases. Diamond, SiC, GaN and ZnO were then set aside, as their barriers had been 0.6 to 1.2 eV off in separate checks of changing the contact, and on the other eleven it was 0.30 eV off, against 0.58 eV for predicting none, with barriers that were 0.16 eV too low on average, and nearly 0.4 eV on ZnS, ZnTe and CdTe. The difference between two contacts on one III–V crystal was worse than predicting none, and so was that between two nitrides or other such compounds on Si or Ge. On Ge, counting a later comparison, six of the seven contacts that were calculated under 0.35 eV measure 0.49 to 0.60. The ordered alloys, InAs, GaSb, AlSb, AlP, BP, BAs, BeTe, CdSe, the polar faces of CdS, compound contacts on any of these but Si and Ge, hole barriers, interface energies and the effect of changing the face are unchecked.", "properties": {"electron barrier": {"bar": "missed, with an error in a change of 0.42 eV, against a bar of 0.40 and 1.50 for predicting no change, once two partly finished cases are counted", "least_change_taken_as_resolved": "0.45 eV"}}, "failed": {"a barrier's change between two contacts on one III–V crystal": "an error in a change of 0.22 eV, against a bar of 0.40 and 0.17 for predicting no change", "a barrier's change between two nitrides or other such compounds on Si or Ge": "an error in a change of 0.36 eV, against a bar of 0.40 and 0.26 for predicting no change"}}, "known_limit": "Where our DFT code holds a lanthanide's 4f shell in the core, it uses pslibrary's PAW files with an added f projector. That projector was set by agreement with VASP, so a repeat in VASP isn't wholly independent.", "notes": ["arsenic's chemical potential is against its layers as r²SCAN relaxed them, which lie much further apart than in grey arsenic", "the 4f electrons of Gd are held in the core, as for a trivalent atom", "every interface is clean and at 0 K; the search lets the outer 3 to 4 Å of each crystal mix, which for a reactive metal can take up most or all of the contact, as that may be only 11 Å thick", "the search is short and can miss the lowest arrangement, and the barriers have no image lowering or band bending", "the k-mesh is shifted to leave out the zone's centre, so states at a band's very edge aren't sampled; a negative barrier means that the Fermi level lies in the band, and its size is rough", "VASP supplied the band edges' small steps from the k-mesh to the true extrema, and the spin–orbit shift", "the learned potential was given Y in place of Gd"], "caution": "Some of these results are doubtful; see the notes after them.", "electron_barrier_eV": 0.42, "hole_barrier_eV": 1.57, "hse06_band_gap_eV": 1.99, "interface_energy_J_per_m2": -2.81, "interface_energy_with_no_reservoir_J_per_m2": -2.26, "values_are": "means over the cells", "cells_without_a_result": 0, "barrier_standard_error_eV": 0.14, "barrier_standard_error_is": "from the 0.14 eV by which such a contact's cells usually scatter", "chemical_potentials_against_the_elements_eV": {"Al": -0.63, "As": -0.63, "Gd": 0.0}, "cells": [{"contact_face": "(10-10)", "contact_strains_percent": [3.1, 0.0], "area_angstrom2": 64.4, "formula": "Al32As39Gd30", "electron_barrier_eV": 0.42, "hole_barrier_eV": 1.57, "interface_energy_J_per_m2": -2.81, "rough_electron_barriers_at_the_semiconductors_upper_and_lower_faces_from_the_field_in_its_middle_eV": [0.55, 0.3], "depth_of_the_deepest_atom_whose_bonding_differs_from_the_bulks_angstrom": 4.2, "k_mesh": [6, 2, 1], "largest_force_eV_per_angstrom": 0.089, "relaxation_settled": true, "thickest_mixed_layer_angstrom": 6.8, "contact_atoms": 30, "contact_atoms_over_3.6_angstrom_from_the_semiconductors": 3, "structure_from_the_learned_potential": {"lattice_angstrom": [[4.014, 4.014, 0.0], [-8.028, 8.028, 0.0], [1.791, -0.05, 38.442]], "species": ["Gd", "Gd", "Gd", "As", "As", "As", "Gd", "Gd", "Gd", "Gd", "As", "Al", "As", "Al", "Gd", "Al", "Gd", "Gd", "Al", "As", "As", "As", "As", "Al", "Al", "Al", "Al", "As", "As", "As", "As", "Al", "Al", "Al", "Al", "As", "As", "As", "As", "Al", "Al", "Al", "Al", "As", "As", "As", "As", "Al", "Al", "Al", "Al", "As", "As", "As", "As", "Al", "Al", "Al", "Al", "As", "As", "As", "As", "Al", "Al", "Al", "Al", "As", "As", "Al", "Al", "Al", "Gd", "As", "Al", "As", "Gd", "Gd", "As", "Gd", "As", "Gd", "As", "As", "Gd", "As", "Gd", "Gd", "Gd", "Gd", "Gd", "As", "Gd", "Gd", "Gd", "Gd", "Gd", "Gd", "Gd", "Gd", "Gd"], "cartesian_positions_angstrom": [[-0.451, 1.852, -16.388], [-5.95, 7.459, -16.265], [-3.372, 4.361, -15.632], [3.787, 3.687, -14.586], [-0.35, 3.809, -14.351], [-4.098, 7.863, -13.857], [1.855, 5.597, -13.365], [-1.801, 6.174, -13.312], [1.696, 1.706, -13.483], [-2.005, 9.815, -13.304], [-3.745, 3.945, -12.564], [-0.418, 3.75, -11.864], [-3.315, 11.2, -11.271], [2.144, 3.528, -11.066], [-4.278, 8.429, -10.763], [-3.041, 5.571, -10.592], [0.062, 6.139, -10.057], [0.053, 1.709, -9.744], [-5.614, 5.993, -9.688], [-1.987, 3.975, -8.799], [-2.032, 7.853, -8.612], [1.897, 3.996, -8.612], [-5.948, 8.083, -8.389], [-3.968, 4.07, -7.184], [-0.094, 4.058, -7.121], [3.97, 3.929, -7.087], [-3.95, 8.011, -7.02], [-0.027, 2.002, -5.741], [-0.006, 6.065, -5.726], [-4.003, 5.993, -5.674], [-4.0, 10.018, -5.646], [-2.007, 10.034, -4.257], [2.007, 2.007, -4.257], [-2.007, 2.007, -4.257], [-2.007, 6.021, -4.257], [-6.021, 8.028, -2.838], [2.007, 4.014, -2.838], [-2.007, 4.014, -2.838], [-2.007, 8.028, -2.838], [0.0, 8.028, -1.419], [-4.014, 8.028, -1.419], [0.0, 0.0, -1.419], [0.0, 4.014, -1.419], [-4.014, 6.021, 0.0], [-4.014, 10.034, 0.0], [0.0, 2.007, 0.0], [0.0, 6.021, 0.0], [-2.007, 2.007, 1.419], [-2.007, 6.021, 1.419], [-2.007, 10.034, 1.419], [2.007, 2.007, 1.419], [-2.007, 4.014, 2.838], [-2.007, 8.028, 2.838], [-6.021, 8.028, 2.838], [2.007, 4.014, 2.838], [0.0, 0.0, 4.257], [0.0, 4.014, 4.257], [-4.014, 4.014, 4.257], [-4.014, 8.028, 4.257], [0.03, 1.975, 5.61], [0.061, 6.002, 5.823], [-4.088, 6.039, 5.634], [-4.012, 10.068, 5.731], [-6.004, 6.359, 7.163], [2.24, 5.812, 7.197], [-6.068, 9.828, 7.087], [-2.137, 6.117, 7.025], [-2.003, 8.177, 8.239], [1.646, 3.838, 8.673], [-6.258, 8.246, 9.094], [-0.736, 3.175, 9.216], [-4.445, 10.496, 9.721], [0.158, 6.604, 9.232], [-2.41, 5.093, 9.28], [-5.839, 5.905, 9.981], [-0.493, 2.168, 11.47], [-3.554, 7.641, 10.579], [1.537, 4.147, 11.715], [-4.522, 10.084, 12.239], [-6.684, 8.216, 12.4], [0.059, 6.769, 12.055], [-1.944, 4.748, 12.072], [-3.738, 6.772, 13.465], [-0.26, 4.161, 14.323], [-4.94, 10.502, 14.996], [-7.405, 8.781, 15.283], [-1.599, 8.657, 13.351], [1.648, 6.193, 14.662], [0.282, 3.121, 16.795], [-2.058, 5.754, 15.842], [-5.28, 7.062, 15.887], [-0.37, 8.063, 16.017], [3.267, 4.053, 18.324], [0.635, 6.532, 18.305], [-2.183, 8.874, 18.268], [-0.267, 3.345, 19.737], [-2.843, 5.766, 19.48], [-5.493, 8.648, 19.008], [1.762, 5.262, 21.627], [-0.782, 7.76, 21.632], [-3.378, 10.572, 21.239]]}, "structure_relaxed_in_r2scan": {"lattice_angstrom": [[4.014, 4.014, 0.0], [-8.028, 8.028, 0.0], [1.989, -0.236, 38.629]], "species": ["Gd", "Gd", "Gd", "As", "As", "As", "Gd", "Gd", "Gd", "Gd", "As", "Al", "As", "Al", "Gd", "Al", "Gd", "Gd", "Al", "As", "As", "As", "As", "Al", "Al", "Al", "Al", "As", "As", "As", "As", "Al", "Al", "Al", "Al", "As", "As", "As", "As", "Al", "Al", "Al", "Al", "As", "As", "As", "As", "Al", "Al", "Al", "Al", "As", "As", "As", "As", "Al", "Al", "Al", "Al", "As", "As", "As", "As", "Al", "Al", "Al", "Al", "As", "As", "Al", "Al", "Al", "Gd", "As", "Al", "As", "Gd", "Gd", "As", "Gd", "As", "Gd", "As", "As", "Gd", "As", "Gd", "Gd", "Gd", "Gd", "Gd", "As", "Gd", "Gd", "Gd", "Gd", "Gd", "Gd", "Gd", "Gd", "Gd"], "cartesian_positions_angstrom": [[-0.516, 1.868, -16.453], [-5.999, 7.517, -16.476], [-3.345, 4.418, -15.685], [3.746, 3.698, -14.589], [-0.295, 3.827, -14.408], [-4.146, 7.771, -13.956], [1.848, 5.664, -13.333], [-1.874, 6.074, -13.265], [1.693, 1.678, -13.456], [-2.142, 9.782, -13.576], [-3.911, 3.963, -12.478], [-0.281, 3.734, -11.913], [-3.166, 11.086, -11.285], [2.23, 3.543, -11.062], [-4.276, 8.417, -10.75], [-3.078, 5.499, -10.548], [0.022, 6.085, -10.03], [0.077, 1.747, -9.743], [-5.57, 6.005, -9.566], [-1.993, 3.946, -8.767], [-2.045, 7.849, -8.586], [1.906, 4.003, -8.608], [-5.938, 8.114, -8.32], [-3.97, 4.048, -7.181], [-0.077, 4.056, -7.131], [3.953, 3.934, -7.087], [-3.938, 8.026, -6.991], [-0.025, 2.009, -5.725], [-0.007, 6.053, -5.705], [-4.0, 5.983, -5.663], [-4.0, 10.036, -5.623], [-2.007, 10.034, -4.257], [2.007, 2.007, -4.257], [-2.007, 2.007, -4.257], [-2.007, 6.021, -4.257], [-6.021, 8.028, -2.838], [2.007, 4.014, -2.838], [-2.007, 4.014, -2.838], [-2.007, 8.028, -2.838], [0.0, 8.028, -1.419], [-4.014, 8.028, -1.419], [0.0, 0.0, -1.419], [0.0, 4.014, -1.419], [-4.014, 6.021, 0.0], [-4.014, 10.034, 0.0], [0.0, 2.007, 0.0], [0.0, 6.021, 0.0], [-2.007, 2.007, 1.419], [-2.007, 6.021, 1.419], [-2.007, 10.034, 1.419], [2.007, 2.007, 1.419], [-2.007, 4.014, 2.838], [-2.007, 8.028, 2.838], [-6.021, 8.028, 2.838], [2.007, 4.014, 2.838], [0.0, 0.0, 4.257], [0.0, 4.014, 4.257], [-4.014, 4.014, 4.257], [-4.014, 8.028, 4.257], [0.038, 1.992, 5.574], [0.063, 6.002, 5.783], [-4.088, 6.041, 5.64], [-4.043, 10.077, 5.717], [-6.042, 6.37, 7.159], [2.233, 5.778, 7.136], [-6.103, 9.898, 7.113], [-2.118, 6.113, 7.023], [-1.962, 8.188, 8.208], [1.609, 3.889, 8.682], [-6.423, 8.308, 9.041], [-0.689, 3.035, 9.171], [-4.558, 10.438, 9.702], [0.193, 6.674, 9.215], [-2.258, 5.059, 9.265], [-6.037, 5.992, 9.901], [-0.533, 2.184, 11.517], [-3.615, 7.64, 10.503], [1.507, 4.143, 11.691], [-4.596, 10.029, 12.298], [-6.722, 8.123, 12.286], [-0.019, 6.824, 12.037], [-1.989, 4.782, 12.079], [-3.802, 6.663, 13.42], [-0.137, 4.21, 14.458], [-5.39, 10.686, 14.991], [-7.53, 8.703, 15.177], [-1.726, 8.617, 13.483], [1.758, 6.239, 14.51], [0.067, 2.943, 16.975], [-2.174, 5.742, 15.903], [-5.302, 7.174, 15.931], [-0.358, 7.955, 15.986], [3.349, 3.816, 18.421], [0.769, 6.389, 18.299], [-2.024, 8.795, 18.36], [-0.12, 3.218, 19.923], [-2.652, 5.615, 19.531], [-5.378, 8.48, 19.153], [1.974, 5.094, 21.689], [-0.575, 7.641, 21.634], [-3.22, 10.416, 21.365]]}}], "notes_on_the_results": {"notes": ["in cell 1 the two interfaces together are rich in the semiconductor's anions, as the search could choose among a face's endings and add atoms; a real contact with fewer to draw on could have another barrier", "in its cell the two crystals have mixed, so the interface isn't abrupt: the barrier there is that of the mixed layer found, and not of the contact's own crystal and face, and the interface energy includes the heat of that reaction, as far as this thin cell and short search let it go", "the search could add or remove atoms at the chemical potentials given, as if from a reservoir, and the interface energy includes what that gained; had the two crystals been their only source, with pure elements left over, the same cells would give −2.26 J/m², or less if those elements reacted in turn"]}, "run_times": ["structure search with the learned potential PET-MAD, 2 runs (101 to 149 atoms): 458 to 638 s each on 16 vCPUs (AMD EPYC).", "r²SCAN relaxation in our DFT code (101 atoms): 1,188 s on 16 vCPUs (Intel Xeon).", "r²SCAN single point in our DFT code (101 atoms): 768 s on 16 vCPUs (Intel Xeon)."]}